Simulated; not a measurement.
{"formula": "Sc3Pd5Zn", "space_group": "P6_3/mcm", "property": "relaxed structure and formation energy", "method": {"name": "r²SCAN", "program": "dft", "known_error": "On alloys and other crystals with few anions or none in our tests, it missed measured formation enthalpies by 0.05 eV per atom and volumes by 1.5% on average. Its competing phases and elements may have used any of our builds. Put on one zero, their energies agreed within 0.13 meV per atom in nine of ten, but about one magnetic run in fifty ended in another state."}, "notes": ["A learned potential took the relaxation's first steps, and DFT finished it. No distortion of lower symmetry was looked for, except any that an order of spins or orbitals brings, so the crystal may be unstable against one.", "The hull is built from a list of measured and predicted phases of these elements, in the same method. Most of those were relaxed by a learned potential and then loosely by DFT, which in a few left the potential's cell as it was.", "In our tests the cohesive energies of 22 transition metals missed by 0.4 eV per atom on average, and a compound carries its elements' errors in proportion.", "The states at the Fermi level are averaged over about 0.1 eV.", "A label such as Pd1 counts that element's sites, in the structure's order.", "The formation energy is relative to hcp Sc (ferromagnetic in r²SCAN, unlike the real metal; the moments lower that metal by about 40 meV per Sc atom), fcc Pd (ferromagnetic in r²SCAN, unlike the real metal; the moments lower that metal by about 10 meV per Pd atom) and hcp Zn.", "Our list of phases has no other structure of this formula, so none was compared."], "structure": {"cell": {"a": 7.926, "c": 5.502}, "sites": [["Sc", "6g", 0.364, 0, 0.25], ["Pd", "4d", "1/3", "2/3", 0], ["Pd", "6g", 0.7001, 0, 0.25], ["Zn", "2b", 0, 0, 0]], "relaxed_in": "r²SCAN", "before_relaxation": {"source": "a calculated one from the Alexandria database", "space_group": "P6_3/mcm", "cell": {"a": 7.99, "c": 5.54}, "sites": [["Sc", "6g", 0.3629, 0, 0.25], ["Pd", "4d", "1/3", "2/3", 0], ["Pd", "6g", 0.6977, 0, 0.25], ["Zn", "2b", 0, 0, 0]]}}, "values": {"formation_energy_eV_per_atom": -0.827, "energy_above_hull_meV_per_atom": 54, "cohesive_energy_eV_per_atom": 4.61, "band_gap_eV": 0.0, "states_at_fermi_level_per_eV_per_atom": 0.48, "unenhanced_sommerfeld_coefficient_mJ_per_K2_per_mol_of_atoms": 1.13, "density_g_per_cm3": 8.13, "volume_Å3_per_atom": 16.63, "magnetic_order": "none", "dimensions_of_bonding": 3, "is_polar": false, "nearest_neighbours_Å": {"Sc–Pd": 2.66, "Pd–Pd": 2.75, "Pd–Zn": 2.75}, "neighbours": {"Sc": "9 Pd at 2.66 to 2.88 Å, 2 Zn at 3.20 Å and 2 Sc at 3.49 Å", "Pd1": "8 Pd (2 at 2.75 and 6 at 3.11 Å) and 6 Sc at 2.88 Å", "Pd2": "5 Sc (1 at 2.66, 2 at 2.67 and 2 at 2.80 Å), 2 Zn at 2.75 Å and 4 Pd at 3.11 Å", "Zn": "6 Pd at 2.75 Å, 2 Zn at 2.75 Å and 6 Sc at 3.20 Å"}, "lowest_mixture_of_other_formulas": [{"formula": "Sc2Pd5Zn", "space_group": "Pbam", "share_of_atoms": 0.593, "formation_energy_eV_per_atom": -0.894, "structure_is_by_analogy": true}, {"formula": "ScPd", "space_group": "Pm-3m", "share_of_atoms": 0.296, "formation_energy_eV_per_atom": -0.908, "structure_is_from": "the Materials Project"}, {"formula": "ScPdZn", "space_group": "Cmcm", "share_of_atoms": 0.111, "formation_energy_eV_per_atom": -0.739, "structure_is_from": "the Materials Project"}], "energy_above_that_mixture_meV_per_atom": 54}, "notes_on_the_results": {"notes": ["No lower state came from starting with parallel or opposed spins."]}, "run_times": {"relaxation_and_ground_state": ["The learned potential PET-MAD, first guess at the structure, which DFT may not use (18 atoms): 12 s on 4 vCPUs (AMD EPYC).", "r²SCAN single point, 4 runs (18 atoms): from 13 s (45 k-points, spin-polarised) to 32 s (252 k-points, light settings) on 4 vCPUs, summing to 1.7 min.", "r²SCAN single point, 9 runs: from 8 s (18 atoms, 175 k-points, spin-polarised, light settings) to 76 s (36 atoms, 126 k-points, spin-polarised, light settings) on 16 vCPUs, summing to 4.0 min.", "r²SCAN relaxation (18 atoms, 175 k-points, 5 steps): 26 s on 16 vCPUs (Intel Xeon).", "r²SCAN single point with band energies (18 atoms, 175 k-points, bands at 96 k-points): 26 s on 16 vCPUs (Intel Xeon).", "Together these used 86 vCPU-minutes."]}}